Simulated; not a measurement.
{"material": "AlN: its faces' surface energies, its particles' shapes, and the sizes at which its phases cross", "method": "Worked out from our plane-wave PAW calculations of free films in VASP 6.6.1, whose r²SCAN+rVV10 structures were searched with the learned potential PET-MAD. The other functionals are single points on those. One-shot HSE06 is HSE06's energy and levels on r²SCAN+rVV10's orbitals, without self-consistency. A face's surface energy is the mean of its film's two sides, from the thickest film over 1.15 nm that kept its phase, and the lowest of its endings and cells, of which a larger bare one has to gain 0.025 J/m². A polar face counts only with ions that cancel most of its bound charge. A film's energy is its crystal's plus twice its lowest face's, and a particle's is its crystal's plus that of its Wulff shape over the listed faces alone. Phases are compared at equal numbers of cations, and a size is the thickness, or the diameter of a sphere, at the wurtzite (P6₃mc) phase's density. This leaves out edges, surface stress, vibrations, strain, substrates and grain boundaries, and is only rough under about 2 nm. Water's chemical potential is counted from a free molecule's energy at 0 K, and is more negative when it's hotter or drier. 56 of the 56 planned films had ended, and a face isn't listed if all its films left their phase or lost their gap, or if it's polar and none has such ions. A film that is held by symmetry leaves its phase when let go. A method that lacks any face gives no crossing.", "known_errors": ["r²SCAN+rVV10's bare surface energies, as means over Wulff shapes, against 17 measured on oxides, nearly all by calorimetry on powders: 28% off on average (our mark is 25%), and 7 are too large in size; the changes between them are 79% off (mark 50%), and 37 of 49 go the right way. This missed our marks. The measurements disagree too: monoclinic ZrO2 has 3.45 J/m² by its heat of solution (Radha et al., 2009), and 1.93 by that of adsorbing water (Drazin and Castro, 2015).", "r²SCAN+rVV10's shifts of the outer atoms, against 18 from diffraction on TiO2, Al2O3, MgO and ZnO: 64% off on average (our mark is 40%), and 12 are too large in size; 16 of 18 have the right sign. This missed our marks.", "r²SCAN+rVV10's adsorption energies of water, with no vibrations, against 10 heats measured on oxides' powders: 39% off on average (our mark is 25%), and 10 are too large in size; the changes between them are 59% off (mark 50%), and 26 of 33 go the right way. This missed our marks.", "r²SCAN+rVV10's adsorption energies of water and ammonia, with no vibrations, against 6 from thermal desorption off single faces of TiO2 and MgO: 24% off on average (our mark is 25%), and 5 are too large in size; the changes between them are 40% off (mark 50%), and 6 of 6 go the right way. This met our marks.", "r²SCAN+rVV10's surface energies with water, against 7 measured on powders: 62% off on average (our mark is 25%), and 0 are too large in size; the changes between them are 92% off (mark 50%), and 13 of 17 go the right way. This missed our marks.", "r²SCAN+rVV10's crossing sizes for bare spheres, from each phase's mean surface energy and with no allowance for its own shape or density, against the 3 under which HfO2 and ZrO2 are found tetragonal and TiO2 as anatase: HfO2 0.5 nm against 3.7 nm; ZrO2 has the same phase lower at every size, against 24 nm; TiO2 has the same phase lower at every size, against 13 nm (our mark is twofold). This missed our marks.", "A search with twice the effort, from another seed, found a lower form, by over 0.02 J/m², in 0 of 40 bare films that keep their phase. The largest gain was 0.00 J/m², or 0% of their mean surface energy.", "The records give the forms so found, but a film with no such start may have missed as much.", "In PBEsol, Quantum ESPRESSO's energies for each area differ from VASP's by 1.1% on average, in 82 of our bare films.", "On average over the 39 of our bare AlN films that had both, one-shot HSE06 differs from self-consistent HSE06 by 0.2% in the energy for each area, +0.12 eV (+1.9%) in the ionisation energy and +0.01 eV (+0.3%) in the gap.", "A search with twice the effort, from another seed, found a lower form, by over 0.02 J/m², in 3 of 34 films with an ending or moved ions that keep their phase. The largest gain was 0.09 J/m², or 8% of their mean surface energy.", "The records give the forms so found, but a film with no such start may have missed as much."], "crystals": {"wurtzite (P6₃mc)": {"energy_over_wurtzite (P6₃mc)_meV_per_cation": {"r²SCAN+rVV10": 0.0, "r²SCAN": 0.0, "PBEsol": 0.0, "LDA": 0.0, "one-shot HSE06": 0.0}, "r²SCAN+rVV10_volume_per_cation_A3": 20.7}, "layered hexagonal (P6₃/mmc)": {"energy_over_wurtzite (P6₃mc)_meV_per_cation": {"r²SCAN+rVV10": 211.8, "r²SCAN": 221.8, "PBEsol": 183.6, "LDA": 177.8, "one-shot HSE06": 227.3}, "r²SCAN+rVV10_volume_per_cation_A3": 19.31}, "body-centred tetragonal (P4₂/mnm)": {"energy_over_wurtzite (P6₃mc)_meV_per_cation": {"r²SCAN+rVV10": 71.5, "r²SCAN": 63.7, "PBEsol": 76.8, "LDA": 81.2, "one-shot HSE06": 66.6}, "r²SCAN+rVV10_volume_per_cation_A3": 21.53}, "zinc blende (F-43m)": {"energy_over_wurtzite (P6₃mc)_meV_per_cation": {"r²SCAN+rVV10": 47.6, "r²SCAN": 48.1, "PBEsol": 44.7, "LDA": 45.3, "one-shot HSE06": 51.4}, "r²SCAN+rVV10_volume_per_cation_A3": 20.75}, "rock salt (Fm-3m)": {"energy_over_wurtzite (P6₃mc)_meV_per_cation": {"r²SCAN+rVV10": 289.1, "r²SCAN": 331.0, "PBEsol": 207.2, "LDA": 188.1, "one-shot HSE06": 314.4}, "r²SCAN+rVV10_volume_per_cation_A3": 16.36}}, "bare": {"r²SCAN+rVV10_faces": {"wurtzite (P6₃mc)": {"(10-10)": {"J_per_m2": 2.64, "layers": 8}, "(11-20)": {"J_per_m2": 2.74, "layers": 16}}, "layered hexagonal (P6₃/mmc)": {"(0001)": {"J_per_m2": 1.18, "layers": 12}}, "body-centred tetragonal (P4₂/mnm)": {"(100)": {"J_per_m2": 1.94, "layers": 8}}, "zinc blende (F-43m)": {"(110)": {"J_per_m2": 2.75, "layers": 16, "percent_of_the_particle's_area": 100}}, "rock salt (Fm-3m)": {"(100)": {"J_per_m2": 1.81, "layers": 12, "percent_of_the_particle's_area": 100}, "(110)": {"J_per_m2": 3.82, "layers": 16, "percent_of_the_particle's_area": 0}}}, "against_the_wurtzite (P6₃mc)_phase": {"layered hexagonal (P6₃/mmc)": {"films": {"r²SCAN+rVV10": "lower under 1.8 nm", "r²SCAN": "lower under 1.7 nm", "PBEsol": "lower under 2 nm", "LDA": "lower under 2 nm", "one-shot HSE06": "lower under 1.7 nm"}}, "body-centred tetragonal (P4₂/mnm)": {"films": {"r²SCAN+rVV10": "lower under 2.5 nm", "r²SCAN": "lower under 2.8 nm", "PBEsol": "lower under 2.2 nm", "LDA": "lower under 2.2 nm", "one-shot HSE06": "lower under 2.7 nm"}}, "zinc blende (F-43m)": {"films": {"r²SCAN+rVV10": "lower at no size", "r²SCAN": "lower at no size", "PBEsol": "lower at no size", "LDA": "lower at no size", "one-shot HSE06": "lower at no size"}}, "rock salt (Fm-3m)": {"films": {"r²SCAN+rVV10": "lower under 0.74 nm", "r²SCAN": "lower under 0.71 nm", "PBEsol": "lower under 1.1 nm", "LDA": "lower under 1 nm", "one-shot HSE06": "lower under 0.72 nm"}}}}, "with water at a chemical potential of −1.5 eV": {"r²SCAN+rVV10_faces": {"wurtzite (P6₃mc)": {"(10-10)": {"J_per_m2": 0.43, "layers": 6, "H2O_per_nm2": 6.5, "percent_of_the_particle's_area": 0, "cell": "2×1", "grooved_or_stepped": true}, "(0001)": {"J_per_m2": 1.06, "layers": 10, "H2O_per_nm2": 4.5, "percent_of_the_particle's_area": 11, "cell": "2×2", "with": "OH⁻ added on the polarisation's positive face and H⁺ added on its negative one"}, "(11-20)": {"J_per_m2": 0.28, "layers": 10, "H2O_per_nm2": 11.2, "percent_of_the_particle's_area": 89}}, "body-centred tetragonal (P4₂/mnm)": {"(100)": {"J_per_m2": 0.34, "layers": 6, "H2O_per_nm2": 9.2, "cell": "2×1"}}, "zinc blende (F-43m)": {"(110)": {"J_per_m2": 0.58, "layers": 10, "H2O_per_nm2": 9.3, "percent_of_the_particle's_area": 100, "cell": "2×2"}}, "rock salt (Fm-3m)": {"(100)": {"J_per_m2": 0.93, "layers": 8, "H2O_per_nm2": 6.2, "cell": "2×2"}, "(110)": {"J_per_m2": -0.11, "layers": 10, "H2O_per_nm2": 10.9, "cell": "2×2"}}}, "against_the_wurtzite (P6₃mc)_phase": {"body-centred tetragonal (P4₂/mnm)": {"films": {"r²SCAN+rVV10": "lower at no size", "r²SCAN": "lower at no size", "PBEsol": "lower at no size over 0.5 nm", "LDA": "lower at no size", "one-shot HSE06": "lower at no size over 0.5 nm"}}, "zinc blende (F-43m)": {"films": {"r²SCAN+rVV10": "lower at no size", "r²SCAN": "lower at no size", "PBEsol": "lower at no size", "LDA": "lower at no size", "one-shot HSE06": "lower at no size"}, "particles": {"r²SCAN+rVV10": "lower at no size", "r²SCAN": "lower at no size", "PBEsol": "lower at no size", "LDA": "lower at no size", "one-shot HSE06": "lower at no size"}}, "rock salt (Fm-3m)": {"films": {"r²SCAN+rVV10": "lower at no size over 0.5 nm", "r²SCAN": "lower at no size over 0.5 nm", "PBEsol": "lower at no size over 0.5 nm", "LDA": "lower under 0.51 nm", "one-shot HSE06": "lower at no size over 0.5 nm"}, "particles": {"PBEsol": "lower under 2.2 nm", "one-shot HSE06": "lower under 1.4 nm"}}}}, "with water at a chemical potential of −1.0 eV": {"r²SCAN+rVV10_faces": {"wurtzite (P6₃mc)": {"(10-10)": {"J_per_m2": -0.48, "layers": 6, "H2O_per_nm2": 13.0, "cell": "2×1"}, "(0001)": {"J_per_m2": 0.7, "layers": 10, "H2O_per_nm2": 4.5, "cell": "2×2", "with": "OH⁻ added on the polarisation's positive face and H⁺ added on its negative one"}, "(11-20)": {"J_per_m2": -0.62, "layers": 10, "H2O_per_nm2": 11.2}}, "body-centred tetragonal (P4₂/mnm)": {"(100)": {"J_per_m2": -0.4, "layers": 6, "H2O_per_nm2": 9.2, "cell": "2×1"}}, "zinc blende (F-43m)": {"(110)": {"J_per_m2": -0.16, "layers": 10, "H2O_per_nm2": 9.3, "cell": "2×2"}}, "rock salt (Fm-3m)": {"(100)": {"J_per_m2": 0.29, "layers": 8, "H2O_per_nm2": 9.2, "cell": "2×2"}, "(110)": {"J_per_m2": -0.99, "layers": 10, "H2O_per_nm2": 10.9, "cell": "2×2"}}}, "against_the_wurtzite (P6₃mc)_phase": {"body-centred tetragonal (P4₂/mnm)": {"films": {"r²SCAN+rVV10": "lower at no size", "r²SCAN": "lower at no size", "PBEsol": "lower at no size", "LDA": "lower at no size", "one-shot HSE06": "lower at no size"}}, "zinc blende (F-43m)": {"films": {"r²SCAN+rVV10": "lower at no size", "r²SCAN": "lower at no size", "PBEsol": "lower at no size", "LDA": "lower at no size", "one-shot HSE06": "lower at no size"}}, "rock salt (Fm-3m)": {"films": {"r²SCAN+rVV10": "lower at no size over 0.5 nm", "r²SCAN": "lower at no size over 0.5 nm", "PBEsol": "lower at no size over 0.5 nm", "LDA": "lower at no size over 0.5 nm", "one-shot HSE06": "lower at no size over 0.5 nm"}}}}}